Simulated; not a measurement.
{"formula": "Ni3S2", "space_group": "R32", "property": "relaxed structure and ground state", "method": {"name": "revPBE", "program": "dft", "in_general": "The crystal is relaxed with density functional theory in a plane-wave PAW code, using revPBE, a GGA functional, with spin. DFT starts from a learned potential's guess (PET-MAD or PET-OMat) where that lies near the starting structure, and from the starting structure too where the guess goes far. A few collinear magnetic orders are tried wherever a moment survives, and the relaxation keeps the starting symmetry unless such an order lowers it. All this is at 0 K, for perfectly ordered crystals, without zero-point energy, spin–orbit coupling, a Hubbard U or long-range dispersion forces."}, "values": {"volume_Å3_per_atom": 13.79, "density_g_per_cm3": 5.79, "formation_energy_eV_per_atom": -0.305, "band_gap_eV": 0.0, "magnetic_order": "none"}, "structure": {"cell": {"a": 5.762, "c": 7.193}, "sites": [["Ni", "9d", 0.7437, 0, 0], ["S", "6c", 0, 0, 0.2436]], "relaxed_in": "revPBE", "starting_structure": "a measured one from the Crystallography Open Database", "before_relaxation": {"space_group": "R32", "cell": {"a": 5.746, "c": 7.135}, "sites": [["Ni", "9d", 0.747, 0, 0], ["S", "6c", 0, 0, 0.245]]}}, "measured": ["Measured at an unlisted temperature: a = 5.746 Å and c = 7.135 Å (Fleet, American Mineralogist 62, 341, 1977; COD 9000564). The relaxed volume is 1.4% larger. In the measured cell, the relaxed fractional coordinates put every atom within 0.02 Å of its measured place."], "notes_on_the_results": {"notes": ["Relaxed Ni₃S₂: space group R32, 5 atoms in the primitive cell, 13.79 Å³ per atom, 5.79 g/cm³", "Neighbours: Ni has 4 S (2 at 2.27 and 2 at 2.29 Å) and 4 Ni (2 at 2.52 and 2 at 2.56 Å). S has 6 Ni (3 at 2.27 and 3 at 2.29 Å).", "Formation energy: −0.305 eV per atom, from ferromagnetic fcc Ni (space group Fm-3m) and orthorhombic S₈ (space group Fddd).", "Magnetism: no moments. No lower state came from starting with parallel spins.", "Band gap (revPBE): none, so it is a metal. The density of states at the Fermi level, averaged over about 0.1 eV, is 0.43 per eV per atom."]}, "run_times": {"this_calculation": ["The learned potential PET-OMat, first guess at the structure, which DFT may not use (5 atoms): 16 s on 4 vCPUs (Intel Xeon).", "revPBE single point, 5 runs (5 atoms): from 4 s (500 k-points, light settings) to 23 s (500 k-points, spin-polarised, light settings) on 4 vCPUs (Intel Xeon), summing to 58 s.", "revPBE relaxation (5 atoms, 9×9×9 k-mesh, 7 steps): 51 s on 4 vCPUs (Intel Xeon).", "revPBE single point with band energies (5 atoms, 686 k-points, bands at 332 k-points): 24 s on 4 vCPUs (Intel Xeon).", "Together these used 9.9 vCPU-minutes."]}}